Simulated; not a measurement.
{"what": "The least recoil energy that knocks Cu off a surface, as in sputtering and in the ion step of plasma atomic layer etching", "surface": "bare Cu(110)", "kick": "It's given to the Cu atom, along the outward normal.", "series": "Other records change the material, its ending, the modifier, its coverage, the kicked atoms or the angle.", "method": "Born–Oppenheimer molecular dynamics in plane-wave PAW DFT, with r²SCAN in VASP, a cutoff of 400 eV and no dipole correction. It has a shifted 2×2 mesh, Gaussian smearing of 0.2 eV, whose free energy it follows, and the PAW file Cu.", "search": "The kicked atoms are given one common velocity, and the rest start still, at 0 K. Velocity Verlet moves them on VASP's forces, with no thermostat and a time step that keeps each move under about 0.1 Å. As bonds stretch, the electrons are solved again from spin-polarised starts, and a lower state is taken. A trial near the threshold then goes back to about where that state became the lower. The energy that it still gains is added to the outward motion of the kicked atoms and their ligands. A trial ends once the leading atom has turned back, or has come clear, with whatever it carries, by 2.5 Å more than the covalent radii's sum and at least 4 Å, or by 0.8 Å less once it's over the whole slab and pulled by under 0.2 eV/Å. One that does neither in 1.6 ps or 700 steps, or that nears the slab's next image, counts as not leaving. One that is clear counts as leaving if it has energy to spare. That is its kinetic energy along the normal, less the binding that remains and the numerical drift of the total energy, of which a hot molecule, or one with atoms that weren't kicked, is charged only its rise's share. The binding comes from the slab and the fragment calculated apart, each neutral and as it stands. Kicks are tried until one that takes it off and one that doesn't lie within 6%. That assumes that a stronger kick never does less, which can fail where the atom runs into others or can take them with it. Where that seemed likely, a weaker kick was tried too.", "limits": "This is one site and one direction, and counts only the first flight. What leaves is taken to be neutral, and the electrons stay in their lowest state that was found. Their total spin is free to change, which a real flight may be too quick for, and would then cost more. There are no vibrations, which would spread the threshold, and no spin–orbit coupling, which would lower it for a heavy open-shell atom. It isn't the ion energy at which sputtering begins, since an ion passes on only part of its energy, and that has to be turned outwards.", "check_against_measurements": "Three thresholds in r²SCAN were checked against electron-beam damage. A threshold's largest part is the energy to free an atom, which was checked by 24 elements' cohesive energies, without zero-point or spin–orbit terms. In r²SCAN those are a mean of 0.36 eV (6%) off, and the differences between elements 0.51 eV (25%), of which 94% have the right sign. The three thresholds meet the marks that were set beforehand, but those differences miss theirs, of 20%, so a comparison between elemental solids is rough. Cu's own cohesive energy is 3.86 eV, 10.7% over the measured one (Kittel, 2005).", "slab": "Cu₆₄, over 72 Å². The slab was cut from the bulk crystal, with 8 atomic layers. The lowest 3 are held at the bulk's places. Its lattice is r²SCAN+rVV10's, from our DFT code. Its free atoms were relaxed in r²SCAN in VASP, to a largest force of 0.03 eV/Å. The relaxation was local, and in this one cell, so it can miss a reconstruction of the real face.", "threshold_in_r²SCAN": {"eV": 4.56, "between_eV": [4.477, 4.723], "found": "where the spare energy vanishes, by interpolation", "the_Cu_leaves_just_above_it_as": "Cu", "ratio_to_the_frozen_removal_energy": 1.08}, "the_kicked_atoms": {"about": "In r²SCAN, before the kick. Bonds are judged by distance, up to 1.25 times the covalent radii's sum, but none is counted between a compound's cations, and only one for an H on a non-metal. Bader's charges scatter by about 0.1 e between like atoms.", "kicked_mass_Da": 63.5, "depth_of_the_Cu_under_the_highest_atom_Å": 0.0, "bonds_to_the_rest_Å": {"Cu–Cu": [2.46, 2.46, 2.46, 2.46, 2.47, 2.52, 2.52]}, "Bader_charges_e": {"the_kicked_Cu": -0.01, "mean_of_the_atoms_that_hold_it": {"Cu": -0.01}}}, "frozen_removal_energy": {"about": "The energy to take the kicked atoms far away with every atom frozen, theirs and the slab's, as single points on the r²SCAN structure. The slab and the free atoms are each neutral, and each the lowest that a few starting spins led to. The other methods start from r²SCAN's electronic states, and only rVV10 has long-range dispersion. Nothing relaxes, so it's more than a desorption energy.", "eV": {"r²SCAN": 4.24, "r²SCAN+rVV10": 4.48, "PBEsol": 4.43, "RPBE": 3.17}, "the_methods": "agree that it costs energy", "spread_eV": 1.31, "spread_%_of_r²SCAN's": 30.9, "moments_in_r²SCAN_μB": {"free Cu": 1, "the slab that is left": 0.01}}, "trials_in_r²SCAN": [{"kick_eV": 4.477, "outcome": "Cu comes clear, but would fall back", "after_fs": 204, "steps_calculated": 48, "highest_rise_Å": 3.72, "kinetic_energy_along_the_normal_eV": 0.17, "binding_that_remains_eV": 0.17, "spare_eV": -0.09, "gained_by_changes_of_spin_state_eV": 0.01, "drift_of_the_total_energy_%_of_the_kick": 1.9}, {"kick_eV": 4.723, "outcome": "Cu leaves", "after_fs": 178, "steps_calculated": 63, "highest_rise_Å": 3.81, "kinetic_energy_along_the_normal_eV": 0.43, "binding_that_remains_eV": 0.16, "spare_eV": 0.16, "gained_by_changes_of_spin_state_eV": 0.05, "drift_of_the_total_energy_%_of_the_kick": 2.3}, {"kick_eV": 6.23, "outcome": "Cu leaves", "after_fs": 125, "steps_calculated": 45, "highest_rise_Å": 3.97, "kinetic_energy_along_the_normal_eV": 2.0, "binding_that_remains_eV": 0.12, "spare_eV": 1.77, "gained_by_changes_of_spin_state_eV": 0.01, "drift_of_the_total_energy_%_of_the_kick": 1.7}], "the_slowest_flight_that_left": {"about": "In r²SCAN, after the kick of 4.723 eV. The rise, the kinetic energy and the pull are along the normal, for the centre of mass of the kicked atoms with any ligands that hung on them, less any that have broken away. Their moment is that within the PAW spheres, which hold only part of it.", "columns": ["fs", "rise_Å", "kinetic_energy_eV", "the_cell's_potential_energy_eV", "pull_back_eV_per_Å", "moment_μB"], "rows": [[14.92, 0.55, 4.23, 0.52, 1.48, 0.0], [30.73, 1.09, 3.33, 1.39, 1.67, 0.0], [45.58, 1.53, 2.57, 2.13, 1.72, 0.0], [66.41, 2.06, 1.78, 2.92, 1.42, 0.0], [87.26, 2.51, 1.23, 3.48, 1.07, 0.0], [118.49, 3.03, 0.72, 4.0, 0.79, 0.0], [154.33, 3.52, 0.51, 4.23, 0.32, 0.26]], "hardest_pull_eV_per_Å": 1.75, "at_a_rise_of_Å": 0.73, "as_Cu_comes_clear": {"angle_from_the_normal_deg": 0, "kinetic_energy_of_its_sideways_motion_eV": 0.0, "kinetic_energy_of_the_slab_eV": 0.13, "largest_move_of_an_atom_of_the_slab_Å": 0.19}}, "least_energy_of_a_particle_that_could_give_the_kick": {"about": "By the kinematics of one elastic head-on collision, from the r²SCAN threshold. They hold only for one direct hit from behind the atom, as by an electron that has crossed a thin foil, and aren't thresholds for a plasma's ions.", "an_ion_eV": {"He": 20.5, "Ne": 6.24, "Ar": 4.81, "Kr": 4.65, "Xe": 5.19}, "an_electron_keV": 118.0}, "tests_of_the_method": {"The frozen removal energy in r²SCAN on a Γ-centred 3×5 mesh": {"eV": 4.25, "difference_eV": 0.02, "difference_%": 0.4}}, "structure": {"about": "In Å, with atoms counted from 0.", "cell": [[10.07, 0.0, 0.0], [0.0, 7.121, 0.0], [0.0, 0.0, 22.7]], "symbols": ["Cu", "Cu", "Cu", "Cu", "Cu", "Cu", "Cu", "Cu", "Cu", "Cu", "Cu", "Cu", "Cu", "Cu", "Cu", "Cu", "Cu", "Cu", "Cu", "Cu", "Cu", "Cu", "Cu", "Cu", "Cu", "Cu", "Cu", "Cu", "Cu", "Cu", "Cu", "Cu", "Cu", "Cu", "Cu", "Cu", "Cu", "Cu", "Cu", "Cu", "Cu", "Cu", "Cu", "Cu", "Cu", "Cu", "Cu", "Cu", "Cu", "Cu", "Cu", "Cu", "Cu", "Cu", "Cu", "Cu", "Cu", "Cu", "Cu", "Cu", "Cu", "Cu", "Cu", "Cu"], "positions": [[1.259, 1.78, 2.0], [1.259, 5.34, 2.0], [3.776, 1.78, 2.0], [3.776, 5.34, 2.0], [6.294, 1.78, 2.0], [6.294, 5.34, 2.0], [8.811, 1.78, 2.0], [8.811, 5.34, 2.0], [2.518, 3.56, 3.259], [2.518, 0.0, 3.259], [5.035, 3.56, 3.259], [5.035, 0.0, 3.259], [7.552, 3.56, 3.259], [7.552, 0.0, 3.259], [0.0, 3.56, 3.259], [0.0, 0.0, 3.259], [3.776, 5.34, 4.518], [3.776, 1.78, 4.518], [6.294, 5.34, 4.518], [6.294, 1.78, 4.518], [8.811, 5.34, 4.518], [8.811, 1.78, 4.518], [1.259, 5.34, 4.518], [1.259, 1.78, 4.518], [5.035, 0.0, 5.808], [5.035, 3.56, 5.808], [7.552, 0.001, 5.808], [7.553, 3.56, 5.808], [0.0, 0.0, 5.808], [0.0, 3.56, 5.808], [2.517, 0.0, 5.807], [2.517, 3.56, 5.808], [6.293, 1.78, 7.1], [6.293, 5.341, 7.099], [8.811, 1.78, 7.099], [8.811, 5.341, 7.099], [1.258, 1.78, 7.099], [1.258, 5.34, 7.099], [3.776, 1.78, 7.099], [3.776, 5.34, 7.099], [7.552, 3.56, 8.368], [7.552, 0.001, 8.368], [-0.001, 3.56, 8.368], [-0.001, 0.0, 8.368], [2.517, 3.56, 8.368], [2.517, 0.0, 8.368], [5.034, 3.56, 8.368], [5.035, 0.0, 8.368], [8.81, 5.34, 9.7], [8.811, 1.78, 9.701], [1.258, 5.34, 9.7], [1.258, 1.78, 9.7], [3.776, 5.34, 9.7], [3.775, 1.78, 9.701], [6.293, 5.341, 9.7], [6.293, 1.78, 9.702], [0.0, 0.0, 10.841], [-0.001, 3.561, 10.841], [2.517, 0.0, 10.841], [2.517, 3.56, 10.841], [5.034, -0.001, 10.841], [5.034, 3.561, 10.841], [7.552, 0.0, 10.841], [7.552, 3.561, 10.841]], "held_atoms": [0, 1, 2, 3, 4, 5, 6, 7, 8, 9, 10, 11, 12, 13, 14, 15, 16, 17, 18, 19, 20, 21, 22, 23], "kicked_atoms": [56], "direction_of_the_kick": [0, 0, 1], "moves_of_over_0.2_Å_by_the_end_of_the_trial_at_4.723_eV": {"Cu 56": [0.0, 0.0, 3.81]}}, "run_times": ["r²SCAN relaxation in VASP (64 atoms): 1,364 s on 32 vCPUs (AMD EPYC).", "single point in VASP (r²SCAN), 7 runs (63 to 64 atoms): 285 to 1,291 s each on 32 vCPUs (AMD EPYC).", "single points of a free atom or molecule in VASP, in several spin states (r²SCAN) (1 atoms): 79 s on 16 vCPUs (AMD EPYC).", "a leg of a r²SCAN trajectory in VASP, 6 runs (64 atoms): 927 to 8,920 s each on 32 vCPUs (AMD EPYC, Intel Xeon).", "single points in VASP (r²SCAN, r²SCAN+rVV10, PBEsol, RPBE), 2 runs (63 to 64 atoms): 351 to 373 s each on 32 vCPUs (Intel Xeon).", "single points of a free atom or molecule in VASP, in several spin states (r²SCAN, r²SCAN+rVV10, PBEsol, RPBE) (1 atoms): 105 s on 16 vCPUs (AMD EPYC).", "r²SCAN single point in VASP, with Bader's charges by critic2 (64 atoms): 348 s on 32 vCPUs (AMD EPYC)."]}